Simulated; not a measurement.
{"formula": "Fe3NiAl4", "space_group": "P2/m", "property": "altermagnetism and spin splitting", "method": {"name": "r²SCAN", "program": "dft", "known_error": "Its classing of a given order agreed with a second analysis for all 137 antiferromagnets in our tests, so it is as sure as the calculated order and structure."}, "notes": ["These values belong to the calculated collinear order, which may well not be the real one, and another order would have others.", "The remaining notes are on the crystal's structure and ground state.", "r²SCAN puts the magnetic metals Cr, Fe and Co too low in energy beside many of their compounds, so one that has been made can seem unstable, most of all where that element is among its competing phases.", "r²SCAN can give a metal moments that are too large, or that the real one lacks, and can choose the wrong order."], "caution": "The crystal's structure or ground state is in some doubt; see the notes after the results.", "structure": {"cell": {"a": 4.071, "b": 2.973, "c": 8.141, "beta": 93.99}, "sites": [["Fe", "1a", 0, 0, 0], ["Fe", "2m", 0.4638, 0, 0.2447], ["Ni", "1c", 0, 0, 0.5], ["Al", "1e", 0.5, 0.5, 0], ["Al", "1h", 0.5, 0.5, 0.5], ["Al", "2n", 0.0289, 0.5, 0.7433]], "relaxed_in": "r²SCAN", "starting_structure": "a guess, made by putting other elements into a known structure and scaling its cell"}, "values": {"is_altermagnet": false, "largest_spin_moment_within_a_sphere_μB": 2.23}, "ground_state": {"method": "r²SCAN", "program": "dft", "energy_above_hull_meV_per_atom": 37, "magnetic_order": "antiferromagnetic"}, "notes_on_the_results": {"notes": ["In the calculated order, spins are parallel out to 2.65 Å, and opposed in all of the Fe1–Fe1 pairs at 2.97 Å and in all of the Fe2–Fe2 pairs at 2.97 Å. An element's sites are numbered as they come in the structure. The real crystal's pattern can be another.", "It isn't an altermagnet, since a translation takes one spin's atoms to the other's, which makes the two spins' bands the same at every k-point. None of the orders that were searched is one.", "The remaining notes are on the crystal's structure and ground state.", "The crystal's relaxation began in space group Pmmm with 8 atoms in the primitive cell, and didn't keep that symmetry.", "Another structure of this formula, one from Alexandria in space group P4/mmm, lies 10 meV per atom below the crystal."]}}